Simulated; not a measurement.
{"formula": "Ba4CaPu3O12", "space_group": "C2/m", "property": "relaxed structure and formation energy", "method": {"name": "r²SCAN+U (U = 1 eV on Pu)", "program": "dft", "known_error": "On 18 oxides and halides of Np and Pu in our tests, each left out of the fit of its elements' energies, it missed measured formation enthalpies by 0.04 eV per atom on average, but, partly against estimated enthalpies, it put some halides 0.05 to 0.27 too low."}, "notes": ["A learned potential took the relaxation's first steps, and DFT finished it. No distortion of lower symmetry was looked for, except any that an order of spins or orbitals brings, so the crystal may be unstable against one.", "The values with spin–orbit coupling rest on a further run, with no atom moved and the spins started along c. All the others leave it out.", "The hull is built from a list of measured and predicted phases of these elements, in the same method. Most of those were relaxed by a learned potential and then loosely by DFT, which in a few left the potential's cell as it was.", "The energies of the metals with a U, and of O₂, F₂ and Cl₂, each have a shift that is fitted to measured formation enthalpies.", "The density takes Pu's mass number as 244.", "A label such as Ba1 counts that element's sites, in the structure's order.", "The crystal's structure is within 0.1 Å of space group I4/m.", "The formation energy is relative to bcc Ba, fcc Ca, Pu's fitted energy and O₂'s fitted energy.", "Our list of phases has no other structure of this formula, so none was compared.", "The moments on plutonium are the spins alone, without the orbital moment, which opposes the spin and is usually as large or larger. The real moments on plutonium, and their order, may be quite different, or they may vanish.", "Plutonium has no stable isotope, so this crystal is radioactive.", "The formation energy isn't corrected for spin–orbit coupling.", "In our tests on NpO₂ and PuO₂, the gap in r²SCAN+U was 0.9 to 1.4 eV too narrow (against the measured gaps in McCleskey et al., J. Appl. Phys. 113, 013515, 2013).", "With spin–orbit coupling a gap in r²SCAN+U is usually too narrow, so it needn't be nearer the real one than the gap without.", "r²SCAN+U can choose the wrong magnetic order, or give one to a crystal that really has none.", "With a U, an order of the f orbitals can distort a crystal far more than it really does."], "caution": "Some of these results are doubtful; see the notes after them.", "structure": {"cell": {"a": 12.193, "b": 8.876, "c": 8.628, "beta": 134.85}, "sites": [["Ba", "4e", 0.25, 0.25, 0], ["Ba", "4f", 0.25, 0.25, 0.5], ["Ca", "2a", 0, 0, 0], ["Pu", "2b", 0, 0.5, 0], ["Pu", "2c", 0, 0, 0.5], ["Pu", "2d", 0, 0.5, 0.5], ["O", "4g", 0, 0.2601, 0], ["O", "4h", 0, 0.2504, 0.5], ["O", "4i", 0.0469, 0, 0.3138], ["O", "4i", 0.2435, 0, 0.7939], ["O", "4i", 0.268, 0, 0.219], ["O", "4i", 0.4452, 0, 0.6883]], "relaxed_in": "r²SCAN+U (U = 1 eV on Pu)", "before_relaxation": {"source": "a calculated one from the Alexandria database", "space_group": "Im-3m", "cell": {"a": 8.776}, "sites": [["Ba", "8c", 0.25, 0.25, 0.25], ["Ca", "2a", 0, 0, 0], ["Pu", "6b", 0, 0.5, 0.5], ["O", "12d", 0.25, 0, 0.5], ["O", "12e", 0.2638, 0, 0]]}}, "values": {"formation_energy_eV_per_atom": -3.26, "energy_above_hull_meV_per_atom": 0, "band_gap_eV": 1.12, "density_g_per_cm3": 7.59, "volume_Å3_per_atom": 16.55, "magnetic_order": "ferrimagnetic", "kind_of_order_is_decided_in_this_method": true, "net_moment_μB_per_formula_unit": 4.0, "band_gap_with_spin_orbit_eV": 0.89, "dimensions_of_bonding": 3, "is_polar": false, "nearest_neighbours_Å": {"Pu–O": 2.05, "Ca–O": 2.31, "Ba–O": 2.79}, "neighbours": {"Ba1 and Ba2": "12 O at 2.79 to 3.45 Å [distorted BaO₁₂ cuboctahedron]", "Ca": "6 O (2 at 2.31, 2 at 2.34 and 2 at 2.35 Å) [CaO₆ octahedron]", "Pu1": "6 O (2 at 2.13, 2 at 2.26 and 2 at 2.27 Å) [PuO₆ octahedron]", "Pu2 and Pu3": "6 O at 2.05 to 2.22 Å [PuO₆ octahedron]", "O1": "1 Pu at 2.13 Å, 1 Ca at 2.31 Å and 4 Ba (2 at 3.05 and 2 at 3.06 Å)", "O2": "2 Pu at 2.22 Å (180° apart) and 4 Ba (2 at 3.05 and 2 at 3.06 Å)", "O3 and O5": "1 Pu at 2.05 Å, 1 Ca at 2.34 to 2.35 Å and 4 Ba (2 at 2.82 to 2.83 and 2 at 3.40 to 3.41 Å)", "O4 and O6": "2 Pu at 2.15 to 2.27 Å (155 to 157° apart) and 4 Ba (2 at 2.79 to 2.81 and 2 at 3.41 to 3.45 Å)"}, "shortest_distances_of_other_pairs_Å": {"Ba–Ca": 3.77, "Ba–Pu": 3.77}, "lowest_mixture_of_other_formulas": [{"formula": "BaPuO3", "space_group": "Pnma", "share_of_atoms": 0.5, "formation_energy_eV_per_atom": -3.381, "structure_is_from": "the Materials Project"}, {"formula": "Ba2CaPuO6", "space_group": "P2_1/c", "share_of_atoms": 0.5, "formation_energy_eV_per_atom": -3.132, "structure_is_by_analogy": true}], "energy_above_that_mixture_meV_per_atom": -4}, "notes_on_the_results": {"notes": ["The crystal's relaxation moved far from the starting structure.", "The crystal's relaxation began in space group Im-3m with 20 atoms in the primitive cell, and didn't keep that symmetry.", "Through its 12 O, each Ba shares faces with 6 Ba, 2 Ca and 6 Pu, and corners with 12 Ba. Through its 6 O, Ca shares faces with 8 Ba, and corners with 6 Pu. Through its 6 O, each Pu shares faces with 8 Ba, and corners with 2 Ca and 4 Pu (Pu–O–Pu 155 to 180°).", "Occupations of the f shells' natural orbitals, out of 1 for each spin, with U = 1 eV on Pu: Pu3, majority 0.99 × 3, 0.41, 0.30, 0.24, 0.05 and minority 0.26, 0.19, 0.16, 0.09, 0.08, 0.07, 0.00; Pu1, majority 0.99 × 3, 0.97, 0.25, 0.16, 0.14 and minority 0.15, 0.11, 0.10, 0.05 × 2, 0.03, 0.00; Pu2, majority 0.99 × 3, 0.40, 0.34, 0.23, 0.04 and minority 0.25, 0.19, 0.16, 0.08, 0.07, 0.06, 0.00. These 5f orbitals are found without spin–orbit coupling, which would mix them, so the real states are combinations of them.", "The electrons with a U may settle in several states, and this is the lowest that a search found in this cell. The orbitals with a U have less symmetry than the starting structure, and the atoms were free to follow.", "Whether the band gap is direct is left open, since the calculated cell is nearly 2 copies of a smaller one, whose bands it folds together."]}, "run_times": {"relaxation_and_ground_state": ["The learned potential PET-OMat, first guess at the structure, which DFT may not use (20 atoms): 9 s on 4 vCPUs (Intel Xeon).", "r²SCAN+U single point, 6 runs (20 atoms, 3×3×3 k-mesh, spin-polarised): 30 s to 6.7 min each on 4 vCPUs (Intel Xeon), summing to 18 min.", "r²SCAN+U single point, 23 runs (spin-polarised, light settings): from 25 s (20 atoms, 3×3×3 k-mesh) to 2.8 min (40 atoms, 18 k-points) on 16 vCPUs, summing to 26 min.", "r²SCAN+U search for the lowest filling of the orbitals, 3 runs (20 atoms, spin-polarised, light settings): from 1.7 min (8 k-points) to 19 min (2×2×2 k-mesh) on 4 vCPUs (Intel Xeon), summing to 34 min.", "r²SCAN+U relaxation, 5 runs (20 atoms, spin-polarised): from 3.0 min (4×4×4 k-mesh, 7 steps) to 2.2 h (4×4×4 k-mesh, 31 steps) on 16 vCPUs, summing to 2.4 h.", "r²SCAN+U relaxation, with its SCF unconverged (20 atoms, 4×4×4 k-mesh, spin-polarised, 11 steps): 13 min on 16 vCPUs (Intel Xeon).", "r²SCAN+U single point with band energies, 3 runs (20 atoms, spin-polarised): from 55 s (3×3×3 k-mesh, bands at 16 k-points) to 2.4 min (5×5×5 k-mesh, bands at 125 k-points) on 16 vCPUs, summing to 5.1 min.", "r²SCAN+U+SOC single point with band energies, 2 runs (20 atoms, 3×3×3 k-mesh): 17 min (bands at 16 k-points) and 49 min (with a search for the band edges over many further k-points) on 16 vCPUs (Intel Xeon).", "Together these used 72 vCPU-hours."]}}